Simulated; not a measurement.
{"series": "Permittivity and gap: perovskite BaTiO₃ with 6 M for Ba and 6 Zr for Ti in 8 formula units, with its cations in a quasi-random order, stress-free", "what_changes": "M", "about": "These values are gathered from the members' own records, and the series may have further members that aren't given here. A pair of members is compared in the methods that have both. The methods disagree on it if two put it in opposite orders, each by more than any stated margin, and it's otherwise too close to tell if one is within that margin. Signs are counted likewise. A percentage is null where the mean size is within the margin. Agreement between methods doesn't show that they're right.", "quantities": [{"quantity": "1000 over the mean static permittivity", "methods_and_checks": ["DFT in VASP at 0 K, in small ordered cells, from structures that the learned potential PET-MAD proposed. Each functional has its own relaxations. A ferroelectric cell's permittivity is that of one frozen domain. So a dopant or strain that makes it more polar can lower it here, and yet raise it at room temperature, by bringing the Curie point nearer. No such permittivity has a check against measurements. Of the checks against measurements that bear on such cells, r²SCAN+rVV10 passed 2 and missed 1, as the members' records say. It missed the check of changes with doping and alloying. A doped cell is one arrangement in one shape of cell, either of which can decide the sign of a change."], "members": [{"member": "Ca", "note": "As the cell repeats, its remaining Ba and Ti atoms form endless rows of sites under 4 Å apart. Its own record lists a doubt."}, {"member": "Sr", "note": "As the cell repeats, its remaining Ba and Ti atoms form endless rows of sites under 4 Å apart. Its own record lists a doubt."}]}, {"quantity": "the permittivity between fields of ±1 MV/cm along the most polarisable axis", "methods_and_checks": ["DFT in VASP at 0 K, in small ordered cells, from structures that the learned potential PET-MAD proposed. Each functional has its own relaxations. For such cells it has no check against measurements. A doped cell is one arrangement in one shape of cell, either of which can decide the sign of a change."], "members": [{"member": "Ca", "note": "As the cell repeats, its remaining Ba and Ti atoms form endless rows of sites under 4 Å apart. Its own record lists a doubt."}, {"member": "Sr", "note": "As the cell repeats, its remaining Ba and Ti atoms form endless rows of sites under 4 Å apart. Its own record lists a doubt."}]}, {"quantity": "the gap, in eV", "methods_and_checks": ["DFT in VASP at 0 K, in small ordered cells, from structures that the learned potential PET-MAD proposed. Each functional has its own relaxations, but for the hybrids and any G₀W₀, which are on the r²SCAN+rVV10 structures. Of the checks against measurements that bear on such cells, HSE06 passed 1 and missed none, as the members' records say. A doped cell is one arrangement in one shape of cell, either of which can decide the sign of a change."], "members": [{"member": "Ca", "note": "As the cell repeats, its remaining Ba and Ti atoms form endless rows of sites under 4 Å apart. Its own record lists a doubt.", "r²SCAN+rVV10": 3.65, "PBEsol": 3.19, "LDA": 3.17, "HSE06": 4.81, "dielectric-dependent hybrid": 5.11}, {"member": "Sr", "note": "As the cell repeats, its remaining Ba and Ti atoms form endless rows of sites under 4 Å apart. Its own record lists a doubt.", "r²SCAN+rVV10": 3.36, "PBEsol": 2.95, "LDA": 2.93, "HSE06": 4.49, "dielectric-dependent hybrid": 4.79}], "agreement": {"margin": 0.02, "all methods": {"on_each_member's_sign": {"agree": 2, "disagree": 0}, "on_each_pair's_order": {"agree": 1, "disagree": 0}}, "PBEsol against r²SCAN+rVV10": {"on_each_member's_sign": {"agree": 2, "disagree": 0}, "on_each_pair's_order": {"agree": 1, "disagree": 0}, "mean_difference": -0.435, "mean_absolute_difference_as_percent_of_the_mean_size": 12.4, "mean_absolute_difference_in_changes_between_members_as_percent_of_their_mean_size": 17.2}, "LDA against r²SCAN+rVV10": {"on_each_member's_sign": {"agree": 2, "disagree": 0}, "on_each_pair's_order": {"agree": 1, "disagree": 0}, "mean_difference": -0.455, "mean_absolute_difference_as_percent_of_the_mean_size": 13.0, "mean_absolute_difference_in_changes_between_members_as_percent_of_their_mean_size": 17.2}, "HSE06 against r²SCAN+rVV10": {"on_each_member's_sign": {"agree": 2, "disagree": 0}, "on_each_pair's_order": {"agree": 1, "disagree": 0}, "mean_difference": 1.15, "mean_absolute_difference_as_percent_of_the_mean_size": 32.7, "mean_absolute_difference_in_changes_between_members_as_percent_of_their_mean_size": 10.3}, "dielectric-dependent hybrid against r²SCAN+rVV10": {"on_each_member's_sign": {"agree": 2, "disagree": 0}, "on_each_pair's_order": {"agree": 1, "disagree": 0}, "mean_difference": 1.45, "mean_absolute_difference_as_percent_of_the_mean_size": 41.2, "mean_absolute_difference_in_changes_between_members_as_percent_of_their_mean_size": 10.3}}}]}